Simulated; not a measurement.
{"formula": "KSb4F13", "space_group": "I-4", "property": "orbital make-up of the electronic states", "method": {"name": "r²SCAN, with Löwdin's projections of the states", "program": "our DFT code", "known_error": "In our tests on 61 crystals, our DFT code and VASP agreed within 0.05 eV on a centre and 1 point on a share nine times in ten, but another choice of orbitals often changes a share by 10 to 60% of itself, and typically moves a centre by 0.1 eV, or by 0.3 for an early metal's d and 0.7 for a metal's p."}, "notes": ["Our DFT code projects the states on free atoms' orbitals, made orthogonal by Löwdin's method, and our own script averages over energy, so counts and shares are approximate.", "A shell's centre is the mean energy of the middle 80% of its filled states, over all its element's atoms, and its marks are the means around their 10% and 90% points. Its count includes its share of the bonds, so a formally empty shell has one too.", "What a shell has below the lowest energy that is counted, as in the 2s bands of N, O and F, is left out, so its count can be short.", "Energies are from the valence-band top, and states are counted down to −12 eV, or −17 for K 3p and Sb 5s. A shell may have gaps between its marks, so its centre is a mean and needn't be a level. Weight in a distant band can pull a mark far out, and the centre too.", "The shares of the highest filled and the lowest empty state are means over any states that are degenerate with them. Those within 0.3 eV can differ, since a flatter band nearby can outweigh that state.", "The rest of the states lies in shells that aren't named, such as most elements' outer s, or in no orbital, as between the atoms. Most metals' empty p shells aren't projected on, so their neighbours' counts and shares take in part of that weight.", "These states are calculated without spin–orbit coupling, which would split Sb 5p.", "The remaining notes are on the crystal's structure and ground state.", "The gap of a halide in r²SCAN is typically 25 to 35% too narrow, by our tests."], "values": {"filled_shells": {"K 3p": {"electrons_per_atom": 6.0, "centre_eV": -10.49, "lower_mark_eV": -10.5, "upper_mark_eV": -10.4}, "Sb 5s": {"electrons_per_atom": 1.7, "centre_eV": -4.81, "lower_mark_eV": -8.1, "upper_mark_eV": -0.2}, "Sb 5p": {"electrons_per_atom": 1.1, "centre_eV": -3.52, "lower_mark_eV": -4.9, "upper_mark_eV": -0.3}, "F 2p": {"electrons_per_atom": 5.6, "centre_eV": -3.14, "lower_mark_eV": -5.3, "upper_mark_eV": -1.8}}, "shares_within_0.3_eV_of_the_valence_band_top_percent": {"F 2p": 49, "Sb 5s": 34, "Sb 5p": 15, "the rest": 1}, "shares_within_0.3_eV_of_the_conduction_band_bottom_percent": {"Sb 5p": 74, "F 2p": 12, "Sb 5s": 1, "the rest": 13}, "shares_of_the_highest_filled_state_percent": {"F 2p": 48, "Sb 5s": 35, "Sb 5p": 15, "the rest": 2}, "shares_of_the_lowest_empty_state_percent": {"Sb 5p": 73, "F 2p": 11, "the rest": 15}}, "structure": {"cell": {"a": 9.551, "c": 6.371}, "sites": [["K", "2a", 0, 0, 0], ["Sb", "8g", 0.0241, 0.2979, 0.497], ["F", "2c", 0, 0.5, 0.25], ["F", "8g", 0.0709, 0.8501, 0.6633], ["F", "8g", 0.0846, 0.3675, 0.9032], ["F", "8g", 0.0959, 0.7701, 0.2713]], "relaxed_in": "r²SCAN", "starting_structure": "a calculated one from the Materials Project"}, "ground_state": {"method": "r²SCAN", "program": "our DFT code", "energy_above_hull_meV_per_atom": 0, "magnetic_order": "none"}, "notes_on_the_results": {"notes": ["The highest energy at which K 3p holds most of the states is −10.43 eV, and the next band begins 2.10 eV above that."]}, "run_times": {"this_property": ["Our DFT code, r²SCAN single point with density of states (18 atoms, 5×5×5 k-mesh, 11×11×11 k-mesh for the density of states): 58 s on 16 vCPUs (AMD EPYC)."]}}